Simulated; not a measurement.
{"formula": "As2Se3", "space_group": "P2_1/c", "property": "a dopant's or impurity's charge states, levels and formation energy", "of": {"defect": "F on Se's site", "site": ["Se", "4e", 0.1281, 0.6193, 0.5974]}, "series": ["Guests on Se's site in As2Se3 (P2_1/c)", "F on Se's site in different crystals"], "results": {"r²SCAN+rVV10": {"method": {"name": "r²SCAN+rVV10 supercell at one k-point, searched from several starting structures in PBEsol, corrected for its size, and set against HSE06's band edges, with the energies of the states that are stable or nearly so from a larger supercell of 120 atoms at four k-points", "program": "VASP 6.6.1 for the supercells and the alignment of the band edges, and our DFT code for the host's permittivities, gap in HSE06 and competing phases, with our own scripts for the search, the relaxations and the size correction", "known_error": "As it's run here, 16 levels of single donors were 0.12 eV from measured ones on average, or 39% of their mean depth. It gave no value for 4 more, which may be the harder ones. The tests of the method as it's run here weren't blind: the calculation, and our rules for which values count, were refined after results on those cases had been seen, though nothing was fitted to them. With earlier builds and no larger supercell, a blind test missed our pass mark on 20 donors, whose depths were 0.15 eV from measured ones on average (75% of the mean depth). Formation energies were checked only for 8 interstitial 3d metals in Si, and were 0.43 eV (16%) from measured ones on average, and mostly too low.", "formation_energies": "They are VASP's, all raised by 0.02 eV, which is our DFT code's difference from it on single points at a charge of 0, each with its own elements. That is because VASP's PAW files here are lighter."}, "values": {"host_band_gap_in_HSE06_eV": 2.0, "stable_charges": [1, 0, -1], "transition_levels": [{"charges": "+1/0", "above_valence_band_eV": 0.89, "below_conduction_band_eV": 1.11}, {"charges": "0/-1", "above_valence_band_eV": 1.13, "below_conduction_band_eV": 0.87}], "formation_energy_with_fermi_level_at_valence_band_top_eV": {"+1": 0.23, "0": 1.12, "-1": 2.25}, "formation_energy_with_fermi_level_in_mid_gap_eV": 1.12, "growth_for_these_energies": {"favours_the_defect": "most", "chemical_potentials_from_elements_at_0_K_eV": {"F": -3.07, "Se": -0.23}, "in_equilibrium_with": ["elemental As", "solid AsF₃ from the Materials Project"]}, "unpaired_electrons": {"+1": 0, "0": 1, "-1": 0}}, "bader_charges": {"method": "Bader's partition of r²SCAN+rVV10's density in our DFT code, on VASP's structures and spins, in units of e. They are usually much smaller than formal charges.", "by_the_cell's_charge": {"+1": {"guest": -0.7, "atom_that_it_replaces": -0.33, "nearest_neighbours": [{"element": "As", "count": 1, "mean_charge": 1.02, "in_the_perfect_crystal": 0.53}]}, "0": {"guest": -0.71, "atom_that_it_replaces": -0.33, "nearest_neighbours": [{"element": "As", "count": 1, "mean_charge": 1.04, "in_the_perfect_crystal": 0.55}]}, "−1": {"atom_that_it_replaces": -0.33, "nearest_neighbours": [{"element": "As", "count": 1, "mean_charge": 0.88, "in_the_perfect_crystal": 0.53}]}}}, "second_code": {"method": "Our DFT code repeated the stable states in r²SCAN+rVV10 as single points on VASP's structures and spins, with its own PAW files and its own energies of the elements. It then searched each for a lower electronic state, with the spin free and the atoms held. The structures, the band edges, any change in a larger supercell and any hydrogen-like estimate are taken from the first calculation, so those aren't checked.", "levels_above_valence_band": {"(+1/0)": {"VASP_eV": 0.89, "dft_eV": 0.89, "difference_as_percent_of_the_gap": 0.3}, "(0/−1)": {"VASP_eV": 1.13, "dft_eV": 1.14, "difference_as_percent_of_the_gap": 0.7}}, "formation_energy_from_the_elements_in_mid_gap": {"VASP_eV": -1.74, "dft_eV": -1.72, "difference_as_percent": 0.9}, "search_by_charge": {"+1": "It found no state more than 0.05 eV lower.", "0": "It found no state more than 0.05 eV lower.", "−1": "It found no state more than 0.05 eV lower."}}, "g0w0": {"method": "Our DFT code ran G₀W₀ from r²SCAN, without spin–orbit coupling, on the host's own cell, with a k-mesh of 4×2×2, and on the defect's closed shells, with the supercell's 60 sites and one k-point. A closed shell's quasiparticle gives the level with the atoms held, and our own code corrects that for the cell's size, taking its charge as a point. VASP's energy of the relaxation that follows is added where an electron leaves, and subtracted where one arrives. A level that takes several electrons at once is the mean of its steps. These levels weren't converged in the cell's size or checked against measurements, and a d or f level can depend strongly on the functional from which G₀W₀ starts.", "host's_gap_eV": 2.13, "levels": {"(0/−1)": {"r²SCAN+rVV10's_level_as_percent_of_HSE06's_gap": 56, "G₀W₀'s_level_above_its_valence_band_eV": 1.2, "as_percent_of_its_gap": 56, "steps": [{"from_charge": -1, "to_charge": 0, "G₀W₀'s_level_with_the_atoms_held_eV": 0.62, "r²SCAN+rVV10's_relaxation_energy_eV": 0.61, "change_in_a_larger_supercell_eV": -0.03}]}}}}, "HSE06": {"method": {"name": "HSE06 supercell at one k-point, with the atoms relaxed from where r²SCAN+rVV10 left them after a search in PBEsol, and corrected for its size, with r²SCAN+rVV10's changes of energy in a larger supercell of 120 atoms at four k-points", "program": "Our DFT code, after the semilocal runs in VASP 6.6.1, with our own scripts for the search, the relaxations and the size correction", "known_error": "As it's run here, 19 levels of single donors were 0.10 eV from measured ones on average, or 32% of their mean depth. It gave no value for 1 more, which may be the harder ones. The tests of the method as it's run here weren't blind: the calculation, and our rules for which values count, were refined after results on those cases had been seen, though nothing was fitted to them. With an earlier build of VASP, no larger supercell and the atoms held, a blind test missed our pass mark on 20 donors, whose depths were 0.13 eV from measured ones on average (59% of the mean depth)."}, "values": {"host_band_gap_eV": 2.04, "stable_charges": [1, 0, -1], "transition_levels": [{"charges": "+1/0", "above_valence_band_eV": 0.97, "below_conduction_band_eV": 1.07}, {"charges": "0/-1", "above_valence_band_eV": 1.22, "below_conduction_band_eV": 0.82}]}}, "DD-RSH-CAM": {"method": {"name": "DD-RSH-CAM supercell at one k-point, with the atoms relaxed from where r²SCAN+rVV10 left them after a search in PBEsol, and corrected for its size, with r²SCAN+rVV10's changes of energy in a larger supercell of 120 atoms at four k-points", "program": "Our DFT code, after the semilocal runs in VASP 6.6.1, with our own scripts for the search, the relaxations and the size correction", "known_error": "As it's run here, 20 levels of single donors were 0.15 eV from measured ones on average, or 50% of their mean depth, and mostly too deep. The tests of the method as it's run here weren't blind: the calculation, and our rules for which values count, were refined after results on those cases had been seen, though nothing was fitted to them. With an earlier build of VASP, no larger supercell and the atoms held, a blind test missed our pass mark on 17 donors, whose depths were 0.19 eV from measured ones on average (79% of the mean depth)."}, "values": {"host_band_gap_eV": 2.16, "stable_charges": [1, 0, -1], "transition_levels": [{"charges": "+1/0", "above_valence_band_eV": 1.05, "below_conduction_band_eV": 1.11}, {"charges": "0/-1", "above_valence_band_eV": 1.28, "below_conduction_band_eV": 0.88}]}}}, "formation_energy_from_the_elements_in_mid_gap": {"about": "The guest comes from its element at 0 K, and any atom that it replaces returns to its own, so no compound limits their chemical potentials. The Fermi level is in the middle of HSE06's gap, and each method has its own lowest charge there. The elements have r²SCAN's structures and magnetic orders in each method, but for weak moments and moves worth under 0.05 eV, and any change that r²SCAN found in a larger supercell is added in each. Unless it's noted otherwise, the r²SCAN and rev-vdW-DF2 values are VASP's, shifted by our DFT code's difference from it on single points in r²SCAN. The HSE06 value comes from the same code and supercells as its levels, with no dispersion forces. The rev-vdW-DF2 value comes from single points in VASP on r²SCAN's structures and spins, at each charge within 0.5 eV of the lowest in r²SCAN. HSE06's and rev-vdW-DF2's formation energies haven't been checked against measurements. The charge in mid-gap is 0 in r²SCAN+rVV10, 0 in HSE06, +1 in rev-vdW-DF2.", "r²SCAN+rVV10": {"program": "VASP, shifted towards our DFT code", "charge": 0, "energy_eV": -1.72}, "HSE06": {"program": "our DFT code", "charge": 0, "energy_eV": -1.67, "by_charge_with_fermi_level_at_valence_band_top_eV": {"+1": -2.63, "0": -1.67, "−1": -0.44}}, "rev-vdW-DF2": {"program": "VASP, shifted towards our DFT code", "charge": 1, "energy_eV": -1.7}, "agreement": {"on_the_sign": "they agree", "spread_eV": 0.05, "spread_as_percent_of_the_mean_size": 3}}, "explaining_quantities": {"about": "These are for the first supercell, and the charges that came out stable, except those whose energy is only an estimate. Each functional relaxes from the last one's structure, and stops once it's predicted to gain under 8 meV more (16 in r²SCAN, after its first step), so distances may be a few hundredths of an Å off its own minimum, or still the last one's. One k-point can split bonds that should be equal, by as much as 6% for a soft centre in a narrow gap, and so a splitting of that size doesn't show a real distortion. A guest's move off its site may be false too. Orbitals are Kohn–Sham ones at the supercell's one k-point, which misses the band edges, and count from that functional's own valence-band top with no correction for the cell's charge, so they aren't transition levels. The nearest atoms needn't all be bonded.", "host_band_edges_on_r²SCAN+rVV10's_structure_with_the_mean_potentials_aligned": {"r²SCAN+rVV10": {"valence_band_top_eV": 0.0, "conduction_band_bottom_eV": 1.48}, "HSE06": {"valence_band_top_eV": -0.25, "conduction_band_bottom_eV": 1.75}}, "host_static_permittivity_in_r²SCAN_principal_values": [7.4, 12.0, 14.9], "r²SCAN+rVV10": {"moments_and_shares": "within VASP's atomic spheres", "nearest_atoms_of_the_replaced_atom_Å": {"As": [2.4, 2.42]}, "by_charge": {"+1": {"nearest_atoms_Å": {"As": [1.79], "Se": [3.12]}, "guest_off_its_site_Å": 0.68, "largest_move_of_a_host_atom_Å": 0.7, "the_cell's_moment_μB": 0, "highest_filled_orbital": {"eV": -0.13, "percent_on_the_guest": 0}, "lowest_empty_orbital": {"eV": 1.31, "percent_on_the_guest": 0}}, "0": {"nearest_atoms_Å": {"As": [1.79, 3.01]}, "guest_off_its_site_Å": 0.65, "largest_move_of_a_host_atom_Å": 0.36, "the_cell's_moment_μB": 1, "moment_on_the_guest_μB": 0.01, "highest_filled_orbital": {"eV": 0.41, "percent_on_the_guest": 2}, "lowest_empty_orbital": {"eV": 1.29, "percent_on_the_guest": 1}}, "-1": {"nearest_atoms_Å": {"As": [1.81, 2.71]}, "guest_off_its_site_Å": 1.17, "largest_move_of_a_host_atom_Å": 0.95, "the_cell's_moment_μB": 0, "highest_filled_orbital": {"eV": 0.29, "percent_on_the_guest": 1}, "lowest_empty_orbital": {"eV": 1.6, "percent_on_the_guest": 0}}}}, "HSE06": {"moments_and_shares": "Hirshfeld's and Voronoi's, in our DFT code", "nearest_atoms_of_the_replaced_atom_Å": {"As": [2.38, 2.41]}, "by_charge": {"+1": {"nearest_atoms_Å": {"As": [1.77], "Se": [3.11]}, "guest_off_its_site_Å": 0.66, "largest_move_of_a_host_atom_Å": 0.75, "the_cell's_moment_μB": 0, "highest_filled_orbital": {"eV": -0.14, "percent_on_the_guest": 0}, "lowest_empty_orbital": {"eV": 1.87, "percent_on_the_guest": 1}}, "0": {"nearest_atoms_Å": {"As": [1.77, 3.03]}, "guest_off_its_site_Å": 0.69, "largest_move_of_a_host_atom_Å": 0.35, "the_cell's_moment_μB": 1, "moment_on_the_guest_μB": 0.02, "highest_filled_orbital": {"eV": 0.38, "percent_on_the_guest": 3}, "lowest_empty_orbital": {"eV": 1.8, "percent_on_the_guest": 3}}, "-1": {"nearest_atoms_Å": {"As": [1.79, 2.71]}, "guest_off_its_site_Å": 1.17, "largest_move_of_a_host_atom_Å": 0.98, "the_cell's_moment_μB": 0, "highest_filled_orbital": {"eV": 0.36, "percent_on_the_guest": 1}, "lowest_empty_orbital": {"eV": 2.19, "percent_on_the_guest": 0}}}}, "DD-RSH-CAM": {"moments_and_shares": "Hirshfeld's and Voronoi's, in our DFT code", "nearest_atoms_of_the_replaced_atom_Å": {"As": [2.38, 2.41]}, "by_charge": {"+1": {"nearest_atoms_Å": {"As": [1.74], "Se": [3.09]}, "guest_off_its_site_Å": 0.69, "largest_move_of_a_host_atom_Å": 0.75, "the_cell's_moment_μB": 0, "highest_filled_orbital": {"eV": -0.14, "percent_on_the_guest": 0}, "lowest_empty_orbital": {"eV": 2.01, "percent_on_the_guest": 1}}, "0": {"nearest_atoms_Å": {"As": [1.74, 3.04]}, "largest_move_of_a_host_atom_Å": 0.35, "the_cell's_moment_μB": 1, "moment_on_the_guest_μB": 0.02, "highest_filled_orbital": {"eV": 0.38, "percent_on_the_guest": 2}, "lowest_empty_orbital": {"eV": 1.91, "percent_on_the_guest": 3}}, "-1": {"nearest_atoms_Å": {"As": [1.75, 2.72]}, "guest_off_its_site_Å": 1.17, "largest_move_of_a_host_atom_Å": 1.01, "the_cell's_moment_μB": 0, "highest_filled_orbital": {"eV": 0.35, "percent_on_the_guest": 1}, "lowest_empty_orbital": {"eV": 2.32, "percent_on_the_guest": 0}}}}}, "structure": {"host": {"relaxed_in": "r²SCAN+rVV10", "relaxed_by": "our DFT code", "cell": {"a": 4.322, "b": 9.996, "c": 12.807, "beta": 109.2}, "sites": [["As", "4e", 0.108, 0.1757, 0.4892], ["As", "4e", 0.3747, 0.1973, 0.7645], ["Se", "4e", 0.1281, 0.6193, 0.5974], ["Se", "4e", 0.3178, 0.0911, 0.3468], ["Se", "4e", 0.4401, 0.702, 0.3782]], "starting_structure": "a measured one from the Crystallography Open Database"}, "defect_in_r²SCAN+rVV10": {"supercell_vectors_Å": [[0.0, 9.996, 0.0], [0.104, 0.0, 12.094], [12.967, 0.0, 0.006]], "the_16_nearest_atoms_from_the_guest_by_charge_Å": {"+1": [["As", -0.51, 1.45, -0.91], ["Se", -1.95, 2.28, 0.86], ["Se", -1.94, 0.23, -2.45], ["As", -2.58, 0.17, 1.84], ["As", 2.43, 0.31, 2.25], ["Se", 2.39, 2.24, 0.86], ["Se", 2.48, 0.22, -2.38], ["Se", 0.0, -2.91, -2.07], ["Se", 0.62, 1.13, 3.63], ["Se", 0.09, -2.69, 3.24], ["Se", -4.25, -0.58, 0.22], ["As", 3.96, 1.42, -0.86], ["Se", 2.08, -3.74, 0.53], ["As", -0.51, 1.24, -4.17], ["Se", -2.27, -3.75, 0.51], ["Se", 4.66, -0.62, 0.2]], "0": [["As", 1.27, 0.51, 1.15], ["As", -1.12, 2.17, -1.76], ["Se", 1.75, 2.64, 0.11], ["Se", -0.13, 1.58, 2.82], ["As", -3.05, 0.57, 1.06], ["Se", -0.52, -2.26, 2.44], ["Se", 1.5, -3.33, -0.23], ["Se", -2.48, 2.73, 0.1], ["Se", 1.89, 0.67, -3.17], ["Se", -0.56, -2.41, -2.82], ["Se", -2.42, 0.7, -3.18], ["Se", 4.02, -0.16, -0.56], ["As", 3.31, 1.89, -1.59], ["Se", -2.84, -3.34, -0.24], ["As", 0.09, -4.38, 1.46], ["As", 1.23, 0.39, 4.49]], "-1": [["As", 0.73, 1.6, -0.42], ["As", -1.75, 0.96, 1.83], ["Se", -1.07, 0.87, -2.71], ["As", 2.39, 1.2, 1.49], ["Se", 0.84, -2.07, -2.21], ["Se", -0.94, 2.95, 0.73], ["Se", -3.32, 0.2, 0.14], ["Se", -1.41, -3.02, 0.38], ["Se", 0.92, -1.83, 3.06], ["Se", 2.91, -2.87, 0.36], ["Se", 1.22, 2.11, 3.39], ["Se", 3.38, 1.1, -2.58], ["As", -3.83, 2.23, -0.99], ["As", 1.54, -4.16, -1.23], ["As", 0.33, 1.98, -4.21], ["Se", -3.46, -2.17, -2.26]]}}}, "notes": {"on all the methods": ["Charges from +1 to −1 were calculated, in a supercell of 60 atoms whose images lie 10.0 Å apart. There, at one mean-value k-point, away from Γ, VASP relaxed 88 defect structures with PBEsol, and then, with r²SCAN+rVV10, the best at each charge that the defect held. A relaxation stops, often at its first step in the second functional, once it is predicted to gain under 4 meV more in the first or 8 meV in the second (16 after its first step), and that gain is counted. One that runs out of steps may have up to 50 meV left. The size correction (after Kumagai and Oba) uses a static permittivity of 7.4 to 14.9 by axis. Of the structures in PBEsol, 36 began from random distortions on the reported site, at charges of +1, 0 and −1. Where PBEsol left other forms near the best there, the lowest few were relaxed in r²SCAN+rVV10 too. Last, two in PBEsol began from the best structure of a nearby charge. That stage, with its finds carried to nearby charges, lowered the first supercell's own state by 0.10 eV at 0 and 0.10 eV at −1. Since the first supercell's size can decide between close structures, two more of them, at charges of +1 and 0, were relaxed in r²SCAN+rVV10 in a larger one too. No clearly lower state came of that. Each of three sites of Se had its own search through the charges. The numbers here are for the site Se1, on which the defect costs least in r²SCAN+rVV10, to within 0.05 eV, at a charge of 0.", "The levels on the other sites are only for information, and are from r²SCAN+rVV10's energies in the first supercell, counted from HSE06's valence-band top. On Se3 it costs 0.21 eV more in mid-gap, and has (+1/0) at 1.06 eV; (0/−1) at 1.52 eV. On Se2 it costs 0.16 eV more in mid-gap, and has (+1/−1) at 0.92 eV.", "Only the nearest neighbours are listed, so longer bonds may be left out.", "An element's sites are numbered in the order in which the structure lists them.", "Every value leaves out spin–orbit coupling, which in r²SCAN+rVV10 hardly changes the host's gap.", "The host was relaxed with its symmetry kept. On a coarser k-mesh that both codes took, VASP's gap with the supercell's PAW files differs from our DFT code's in HSE06 by −0.006 eV (−0.3%), and in DD-RSH-CAM by +0.011 eV (+0.5%).", "DD-RSH-CAM's share of exact exchange comes from the electronic permittivity in r²SCAN, and wasn't made self-consistent. Fitted to the screening in the random-phase approximation on r²SCAN's bands, its inverse range is 1.20 Å⁻¹.", "The search can still miss a lower structure. In 91 settled defects of a random sample, twelve further random starting structures at each charge that they held lowered the least energy at some Fermi level by over 0.1 eV in 11, in r²SCAN's first supercell. The median of those falls was 0.4 eV (17% of the gap), and the largest 1.9 eV. Counting unstable charges too, 27 of 424 states fell by over 0.1 eV. This record's values include no such further random structures.", "At a charge of 0 and −1, the stage with random starts replaced the search's earlier state, for a gain of under 0.5 eV. That earlier state may not have gone on to any larger supercell or hybrid, where it could be the lower. ", "To scale any error here, 0.1 eV is 5% of this crystal's gap in HSE06. The tests and other runs of ours that the methods' notes cite mostly used earlier builds of the programs."], "on r²SCAN+rVV10": ["Aligned by the mean electrostatic potential, HSE06's valence-band top lies 0.25 eV below r²SCAN+rVV10's, and its conduction-band bottom 0.26 eV above r²SCAN+rVV10's, whose gap is 1.48 eV with the supercell's settings. Unless it is said below, a deep level stays put while those edges move, so its depth changes by that edge's shift.", "With r²SCAN+rVV10, VASP also relaxed the states that are stable or nearly so in a larger supercell, of 120 atoms whose images lie 15.7 Å apart, and corrected them likewise. That changed their energies by +0.01 eV at +1, +0.02 eV at 0 and −0.01 eV at −1. In that cell they and the perfect crystal were last relaxed with four k-points in place of one, which by itself changed their energies by up to 0.01 eV. The results include those changes, while the structures and the relaxation that follows a capture are the first cell's. Any other charge takes the change of the nearest one that was repeated. Counting from the valence-band top, the first cell alone gave (+1/0) at 0.88 eV; (0/−1) at 1.16 eV.", "At a charge of +1, it has 1 As at 1.79 Å, where Se had 2 As at 2.39 to 2.42 Å (of which 1 As is now 3.32 Å away), and lies 0.7 Å off the site. At a charge of 0, with one unpaired electron and 61% of the atoms' spin on one As, it has 1 As at 1.79 Å, where Se had 2 As at 2.39 to 2.42 Å (of which 1 As is now 3.01 Å away), and lies 0.6 Å off the site. At a charge of −1, it has 1 As at 1.81 Å, where Se had 2 As at 2.39 to 2.42 Å (of which 1 As is now 3.06 Å away), and lies 1.2 Å off the site, and one As atom has moved 0.9 Å towards the defect's site.", "At a charge of +1 the defect can capture an electron from the conduction-band bottom, which frees 1.11 eV. Its luminescence isn't settled, since with the atoms held the charge of 0 didn't stay on the defect, so these numbers are only for information. The atoms then move, by 9.7 amu^½ Å in mass-weighted distance, and give 0.64 eV to phonons, so the emission peaks at 0.48 eV. Of that relaxation, 0.02 eV is the correction for the cell's size, mostly for the ions' polarisation beyond it. The motion and its forces are only those within the cell. Any error in HSE06's gap passes into these energies. So this capture's relaxation probably includes a step from one well to another, which one pair of parabolas doesn't describe, and no phonon energy, Huang–Rhys factor, barrier or width is given.", "F₂ is taken as no richer than at 1000 K and 1 bar, and all else is at 0 K.", "The chemical potentials rest on energies at 0 K in r²SCAN+rVV10, by our DFT code, of the elements, the host and any competing phases, each relaxed within its symmetry and searched for lower magnetic states in small cells. Those phases were picked from lists of known and predicted crystals by earlier calculations and learned potentials' estimates, so one may have been missed. Unmeasured cells that seem to be only the host with a little of the guest weren't counted.", "The potentials depend on a compound that is made of molecules, and is counted as a solid at 0 K. If it's a gas in a real growth, the defect's cost could differ by an eV or more."], "on HSE06": ["Our DFT code then relaxed the perfect cell and three of the defect's structures in HSE06, on the same lattice but without dispersion forces. The perfect cell's atoms moved by up to 0.04 Å, which gained 0.12 eV, and the defect's structures were given the same moves beforehand. The valence-band top and the gap of 2.04 eV are HSE06's by our DFT code for the crystal's own cell, whose atoms were relaxed likewise, but on a k-mesh and with its symmetry kept. That widened the gap by 0.04 eV.", "At each structure's end our DFT code searched for a lower electronic state, with the net spin free. The atoms were held in that search, so it can miss a state that is lower only once they have moved. For the states that count it found none more than 0.03 eV lower.", "With r²SCAN+rVV10, VASP also relaxed the states that are stable or nearly so in a larger supercell, of 120 atoms whose images lie 15.7 Å apart, and corrected them likewise. That changed their energies by +0.01 eV at +1, +0.02 eV at 0 and −0.01 eV at −1. In that cell they and the perfect crystal were last relaxed with four k-points in place of one, which by itself changed their energies by up to 0.01 eV. HSE06 wasn't run in that cell, and its energies at those charges are given the same changes. Any other charge takes the change of the nearest one that was repeated.", "As the Fermi level rises through the gap, the defect's charge goes from +1 to 0, then −1. (+1/0) lies 0.97 eV above the valence-band top and 1.07 eV below the conduction-band bottom. (0/−1) lies 1.22 eV above the valence-band top and 0.82 eV below the conduction-band bottom.", "Counting from the valence-band top, the study from r²SCAN+rVV10's energies, in HSE06's gap of 2.00 eV on r²SCAN's structure, has (+1/0) at 0.88 eV; (0/−1) at 1.13 eV.", "At a charge of +1, it has 1 As at 1.77 Å, where Se had 2 As at 2.38 to 2.41 Å (of which 1 As is now 3.38 Å away), and lies 0.7 Å off the site, and one As atom has moved 0.8 Å away from the defect's site. At a charge of 0, with one unpaired electron and 60% of the atoms' spin on one As, it has 1 As at 1.77 Å, where Se had 2 As at 2.38 to 2.41 Å (of which 1 As is now 3.03 Å away), and lies 0.7 Å off the site. At a charge of −1, it has 1 As at 1.79 Å, where Se had 2 As at 2.38 to 2.41 Å (of which 1 As is now 3.07 Å away), and lies 1.2 Å off the site, and one As atom has moved 1.0 Å towards the defect's site.", "The defect's own relaxation in HSE06 gained 0.03 eV at +1, 0.03 eV at 0 and 0.02 eV at −1.", "At a charge of +1 the defect can capture an electron from the conduction-band bottom, which frees 1.07 eV. Its luminescence isn't settled, since with the atoms held the charge of 0 didn't stay on the defect, so these numbers are only for information. The atoms then move, by 10.0 amu^½ Å in mass-weighted distance, and give 0.73 eV to phonons, so the emission peaks at 0.34 eV. Of that relaxation, 0.02 eV is the correction for the cell's size, mostly for the ions' polarisation beyond it. The motion and its forces are only those within the cell. Any error in HSE06's gap passes into these energies. So this capture's relaxation probably includes a step from one well to another, which one pair of parabolas doesn't describe, and no phonon energy, Huang–Rhys factor, barrier or width is given."], "on DD-RSH-CAM": ["Our DFT code then relaxed the perfect cell and three of the defect's structures in DD-RSH-CAM, on the same lattice but without dispersion forces. The perfect cell's atoms moved by up to 0.04 Å, which gained 0.13 eV, and the defect's structures were given the same moves beforehand. The valence-band top and the gap of 2.16 eV are DD-RSH-CAM's by our DFT code for the crystal's own cell, whose atoms were relaxed likewise, but on a k-mesh and with its symmetry kept. That widened the gap by 0.04 eV. DD-RSH-CAM's share of exact exchange falls from 100% at short range to 11% at long range, which is the inverse of the crystal's electronic permittivity, and is half way between at 0.4 Å.", "At each structure's end our DFT code searched for a lower electronic state, with the net spin free. The atoms were held in that search, so it can miss a state that is lower only once they have moved. For the states that count it found none more than 0.03 eV lower.", "With r²SCAN+rVV10, VASP also relaxed the states that are stable or nearly so in a larger supercell, of 120 atoms whose images lie 15.7 Å apart, and corrected them likewise. That changed their energies by +0.01 eV at +1, +0.02 eV at 0 and −0.01 eV at −1. In that cell they and the perfect crystal were last relaxed with four k-points in place of one, which by itself changed their energies by up to 0.01 eV. DD-RSH-CAM wasn't run in that cell, and its energies at those charges are given the same changes. Any other charge takes the change of the nearest one that was repeated.", "As the Fermi level rises through the gap, the defect's charge goes from +1 to 0, then −1. (+1/0) lies 1.05 eV above the valence-band top and 1.11 eV below the conduction-band bottom. (0/−1) lies 1.28 eV above the valence-band top and 0.88 eV below the conduction-band bottom.", "Counting from the valence-band top, the study from r²SCAN+rVV10's energies, in HSE06's gap of 2.0 eV, has (+1/0) at 0.88 eV; (0/−1) at 1.13 eV. That puts (+1/0) 1.11 eV and (0/−1) 0.87 eV below HSE06's conduction-band bottom.", "At a charge of +1, it has 1 As at 1.74 Å, where Se had 2 As at 2.38 to 2.41 Å (of which 1 As is now 3.39 Å away), and lies 0.7 Å off the site, and one As atom has moved 0.8 Å away from the defect's site. At a charge of 0, with one unpaired electron and 60% of the atoms' spin on one As, it has 1 As at 1.74 Å, where Se had 2 As at 2.38 to 2.41 Å (of which 1 As is now 3.04 Å away), and lies 0.7 Å off the site. At a charge of −1, it has 1 As at 1.75 Å, where Se had 2 As at 2.38 to 2.41 Å (of which 1 As is now 3.07 Å away), and lies 1.2 Å off the site, and one As atom has moved 1.0 Å towards the defect's site.", "The defect's own relaxation in DD-RSH-CAM gained 0.05 eV at +1, 0.04 eV at 0 and 0.05 eV at −1.", "At a charge of +1 the defect can capture an electron from the conduction-band bottom, which frees 1.11 eV. Its luminescence isn't settled, since with the atoms held the charge of 0 didn't stay on the defect, so these numbers are only for information. The atoms then move, by 10.1 amu^½ Å in mass-weighted distance, and give 0.72 eV to phonons, so the emission peaks at 0.39 eV. Of that relaxation, 0.02 eV is the correction for the cell's size, mostly for the ions' polarisation beyond it. The motion and its forces are only those within the cell. Any error in DD-RSH-CAM's gap passes into these energies. So this capture's relaxation probably includes a step from one well to another, which one pair of parabolas doesn't describe, and no phonon energy, Huang–Rhys factor, barrier or width is given.", "The charge 0 is stable by only 0.11 eV, which is within this method's error, so it may not be stable at all."]}, "run_times": ["HSE06 single point, with a search for lower states, in our DFT code, 2 runs (60 atoms): 737 to 781 s each on 8 vCPUs (AMD EPYC, Intel Xeon).", "HSE06 relaxation, with a search for lower states, in our DFT code, 4 runs (60 atoms): 936 to 1,539 s each on 8 vCPUs (AMD EPYC, Intel Xeon).", "HSE06 band edges of the host in our DFT code, 2 runs (20 atoms): 52 to 126 s each on 16 vCPUs (AMD EPYC, Intel Xeon).", "HSE06 relaxation of the host's own cell in our DFT code (20 atoms): 133 s on 8 vCPUs (Intel Xeon).", "DD-RSH-CAM single point, with a search for lower states, in our DFT code, 2 runs (60 atoms): 1,579 to 1,641 s each on 8 vCPUs (Intel Xeon).", "DD-RSH-CAM relaxation, with a search for lower states, in our DFT code, 4 runs (60 atoms): 1,244 to 4,906 s each on 8 vCPUs (AMD EPYC, Intel Xeon).", "DD-RSH-CAM band edges of the host in our DFT code, 2 runs (20 atoms): 115 to 230 s each on 16 vCPUs (Intel Xeon).", "DD-RSH-CAM relaxation of the host's own cell in our DFT code (20 atoms): 84 s on 8 vCPUs (AMD EPYC).", "HSE06 single point of a reference in our DFT code, 2 runs (2 to 3 atoms): 5 to 26 s each on 8 vCPUs (AMD EPYC).", "r²SCAN+rVV10 single point, with a search for lower states, in our DFT code, 4 runs (60 atoms): 93 to 133 s each on 8 vCPUs (AMD EPYC, Intel Xeon).", "r²SCAN+rVV10 single point of a reference in our DFT code, 2 runs (2 to 3 atoms): 4 to 11 s each on 8 vCPUs (AMD EPYC, Intel Xeon).", "G₀W₀ of the host in our DFT code (20 atoms): 173 s on 16 vCPUs (Intel Xeon).", "G₀W₀ of a doped supercell in our DFT code (60 atoms): 367 s on 16 vCPUs (Intel Xeon)."]}